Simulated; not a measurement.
{"formula": "CaAlH5", "space_group": "P2_1/c", "property": "Seebeck coefficient against doping and temperature", "of": {"carriers": "electrons"}, "method": {"name": "Boltzmann equation at a constant relaxation time, on r²SCAN's bands with spin–orbit coupling", "program": "The DFT code and BoltzTraP2 26.3.1", "known_error": "In our only tests with gaps over 1 eV in r²SCAN, on three oxides and TiCoSb, whose gaps reach 2.2 eV, it fell short of all 14 measured coefficients, typically by a third. Our checks add no k-points between the lines that a note describes, so a value can occasionally be off by several times what they show, above all where many bands cross near an edge, as in a supercell."}, "notes": ["Each mass is that of one parabolic band with as many electrons and the same conductivity or Seebeck coefficient.", "The values without an axis are for grains of all orientations side by side. In so low a symmetry the axes are the conductivity's principal ones, which are found anew at each doping and temperature.", "While one sign of carrier conducts, the coefficient depends on how the relaxation time changes with energy, and not on its length. The second set of values has scattering in proportion to the density of states, which in doped crystals missed measurements by more, nearly always falling short, and sometimes had the wrong sign.", "The highest power factor is sought among the dopings of 10¹⁷ to 10²¹ per cm³ that give the coefficient the carriers' own sign, and leave the Fermi level within 0.5 eV of the gap.", "Doping only moves the Fermi level in the static crystal's bands, which is crude at 10²¹ per cm³. Phonon drag and polarons are left out, and whether the crystal can be so doped or so heated isn't calculated.", "The remaining notes are on the crystal's structure and ground state.", "The gap in r²SCAN is typically 20 to 30% too narrow, by our tests."], "values": {"net_doping_per_cm3": [1e+18, 1e+19, 1e+20, 1e+21], "seebeck_coefficient_microvolt_per_K": {"300 K": [-463, -268, -102, -17], "600 K": [-552, -356, -170, -34], "900 K": [-604, -406, -214, -59]}, "seebeck_coefficient_with_scattering_by_density_of_states_microvolt_per_K": {"300 K": [-418, -226, -72, null], "600 K": [-506, -309, -129, null], "900 K": [-554, -357, -168, -3]}, "seebeck_coefficient_by_axis_microvolt_per_K": {"best conducting": {"300 K": [-463, -269, -103, null], "600 K": [-554, -357, -171, null], "900 K": [-605, -408, -216, null]}, "second": {"300 K": [-464, -269, -103, -17], "600 K": [-555, -358, -173, -40], "900 K": [-608, -410, -219, null]}, "third": {"300 K": [-460, -265, -99, -16], "600 K": [-547, -350, -164, -29], "900 K": [-596, -398, -207, -52]}}, "conductivity_over_relaxation_time_1e18_per_ohm_m_s": {"300 K": [0.036, 0.36, 3.5, 30], "600 K": [0.035, 0.35, 3.4, 27], "900 K": [0.033, 0.33, 3.3, 24]}, "conductivity_over_relaxation_time_by_axis_1e18_per_ohm_m_s": {"best conducting": {"300 K": [0.039, 0.39, 3.9, 36], "600 K": [0.038, 0.38, 3.8, 32], "900 K": [0.037, 0.37, 3.7, 28]}, "second": {"300 K": [0.037, 0.37, 3.7, 33], "600 K": [0.037, 0.37, 3.7, 31], "900 K": [0.036, 0.36, 3.6, 28]}, "third": {"300 K": [0.031, 0.3, 2.9, 21], "600 K": [0.029, 0.29, 2.8, 19], "900 K": [0.027, 0.27, 2.6, 17]}}, "fermi_level_above_the_conduction_band_bottom_eV": {"300 K": [-0.07, -0.01, 0.09, 0.42], "600 K": [-0.2, -0.08, 0.07, 0.41], "900 K": [-0.35, -0.17, 0.03, 0.38]}, "conductivity_mass_in_electron_masses": {"300 K": [0.79, 0.79, 0.81, 0.95], "600 K": [0.81, 0.81, 0.82, 1.0], "900 K": [0.84, 0.84, 0.86, 1.1]}, "seebeck_mass_in_electron_masses": {"300 K": [0.79, 0.79, 0.79, null], "600 K": [0.79, 0.79, 0.79, null], "900 K": [0.78, 0.78, 0.78, 0.66]}, "highest_power_factor_over_relaxation_time_1e10_W_per_m_K2_s": {"300 K": 3.7, "600 K": 10, "900 K": 17}, "doping_at_that_power_factor_per_cm3": {"300 K": 6e+19, "600 K": 2e+20, "900 K": 2e+20}, "seebeck_coefficient_at_that_power_factor_microvolt_per_K": {"300 K": -130, "600 K": -138, "900 K": -153}, "gap_of_these_bands_eV": 2.99}, "structure": {"cell": {"a": 8.309, "b": 6.901, "c": 12.346, "beta": 128.4}, "sites": [["Ca", "4e", 0.1595, 0.2296, 0.3497], ["Ca", "4e", 0.2815, 0.7693, 0.0433], ["Al", "4e", 0.2863, 0.2196, 0.6579], ["Al", "4e", 0.3059, 0.6921, 0.3106], ["H", "4e", 0.0612, 0.2137, 0.6308], ["H", "4e", 0.111, 0.7115, 0.1395], ["H", "4e", 0.1503, 0.5639, 0.3359], ["H", "4e", 0.1957, 0.6135, 0.8373], ["H", "4e", 0.2356, 0.057, 0.5381], ["H", "4e", 0.2281, 0.0979, 0.0461], ["H", "4e", 0.3842, 0.0296, 0.7875], ["H", "4e", 0.389, 0.1444, 0.3027], ["H", "4e", 0.4531, 0.6965, 0.7759], ["H", "4e", 0.4961, 0.6951, 0.4826]], "relaxed_in": "r²SCAN", "starting_structure": "a measured one from the Crystallography Open Database"}, "ground_state": {"method": "r²SCAN", "program": "dft", "energy_above_hull_meV_per_atom": 0, "magnetic_order": "none"}, "notes_on_the_results": {"notes": ["The bands have a gap of 2.99 eV, against a gap of 2.99 eV without spin–orbit coupling.", "Within 0.3 eV of their bottom, the conduction bands have minima at Γ (one valley).", "The sums count the calculated bands' states within 1.2 eV of the band edges, with BoltzTraP2's limit on the Fermi function's argument (fd._FD_XMAX) set to 60. For the second set, our script finds the mean squared velocity at each energy in bins of 0.005 meV, on up to eight randomly shifted k-meshes.", "BoltzTraP2 interpolated the bands from 372 k-points that symmetry leaves distinct, and misses further points near the edges by about 1 meV. The crystal's lattice planes lie up to 9.7 Å apart, so each k-point near a band edge was put on a line of 12 across the zone, at right angles to those planes. As a check, the sums were repeated with lines of half as many, and with a Fourier series that is smoother from one line to the next, each time with other random shifts. That changes the given tables of Seebeck coefficients and conductivities by 5% or less, with a coefficient's size taken as at least 86 μV/K and at most 500. Any that it changes by over 5%, or doesn't give, is null, as is an axis's coefficient wherever its conductivity is. So is any mass or power factor that rests on one, or itself changes by over 10%, or whose best doping isn't settled."]}, "run_times": {"this_property": ["r²SCAN+SOC single point with band energies, 3 runs (56 atoms, 24 k-points): from 27 s (bands at 12 k-points) to 2.1 min (bands at 127 k-points) on 16 vCPUs (AMD EPYC), summing to 3.2 min.", "r²SCAN+SOC single point with band energies, 2 runs (56 atoms, 24 k-points, bands at 127 k-points): 2.1 to 2.5 min each on 16 vCPUs (Intel Xeon).", "BoltzTraP2, band interpolation and Boltzmann transport, 3 runs (56 atoms, 14 bands): from 11 s to 11 s (both of those: 372 irreducible k-points) on 4 vCPUs (Intel Xeon), summing to 33 s.", "BoltzTraP2, band interpolation and search for valleys (56 atoms, 14 bands, 124 irreducible k-points): 2 s on 4 vCPUs (AMD EPYC).", "Together these used 2.1 vCPU-hours."]}}